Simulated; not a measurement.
{"formula": "BaRuO3", "space_group": "P6_3/mmc", "property": "Raman spectrum", "method": {"name": "harmonic modes at Γ, from force constants by displacements in r²SCAN", "program": "The DFT code, with our own scripts for the modes and their symmetries", "known_error": "In our tests on 8 metals, half of 23 measured Raman lines were met within 2.1%, but three were 13 to 15% off."}, "notes": ["Only a few kinds of bond are examined in naming a mode's motion, so it may also stretch others.", "The lines' areas aren't calculated.", "Scattering by magnons is left out.", "The k-points can move a metal's low modes far: in our tests a denser mesh raised one by half in one metal, and made a large imaginary one real in another.", "The remaining notes are on the crystal's structure and ground state.", "The measured crystal that matches it was made under high pressure, and may be only metastable at normal pressure.", "Without a U, r²SCAN can turn an insulating oxide or halide with moments into a metal.", "r²SCAN can give a metal moments that are too large, or that the real one lacks, and can choose the wrong order."], "caution": "Some of these results are doubtful; see the notes after them.", "values": {"lines_allowed_by_symmetry": 19, "strongest_line_cm-1": null, "strongest_line_percent_of_area": null, "strongest_line_efficiency_1e-9_per_cm_per_sr": null, "total_efficiency_1e-9_per_cm_per_sr": null, "lines": [{"frequency_cm-1": 67, "symmetry": "E1g", "kinetic_energy_and_motion": "O 70%, Ba 19%"}, {"frequency_cm-1": 68, "symmetry": "E2g", "kinetic_energy_and_motion": "Ba 67%, O 20%"}, {"frequency_cm-1": 99, "symmetry": "A1g", "kinetic_energy_and_motion": "Ba 99%"}, {"frequency_cm-1": 105, "symmetry": "E2g", "kinetic_energy_and_motion": "O 72%, Ba 28%"}, {"frequency_cm-1": 116, "symmetry": "E1g", "kinetic_energy_and_motion": "Ba 80%, O 20%"}, {"frequency_cm-1": 118, "symmetry": "E2g", "kinetic_energy_and_motion": "Ba 87%"}, {"frequency_cm-1": 167, "symmetry": "E2g", "kinetic_energy_and_motion": "Ru 57%, O 25%, Ba 18%"}, {"frequency_cm-1": 235, "symmetry": "E1g", "kinetic_energy_and_motion": "Ru 81%, O 18%"}, {"frequency_cm-1": 246, "symmetry": "A1g", "kinetic_energy_and_motion": "Ru 75%, O 24%"}, {"frequency_cm-1": 311, "symmetry": "E2g", "kinetic_energy_and_motion": "O 98%"}, {"frequency_cm-1": 312, "symmetry": "E1g", "kinetic_energy_and_motion": "O 98%"}, {"frequency_cm-1": 348, "symmetry": "A1g", "kinetic_energy_and_motion": "O 85%"}, {"frequency_cm-1": 371, "symmetry": "E2g", "kinetic_energy_and_motion": "O 87%"}, {"frequency_cm-1": 422, "symmetry": "E1g", "kinetic_energy_and_motion": "O 96%; stretches Ru–O"}, {"frequency_cm-1": 522, "symmetry": "E2g", "kinetic_energy_and_motion": "O 87%; stretches Ru–O"}, {"frequency_cm-1": 582, "symmetry": "A1g", "kinetic_energy_and_motion": "O 91%; stretches Ru–O"}, {"frequency_cm-1": 601, "symmetry": "E1g", "kinetic_energy_and_motion": "O 98%; stretches Ru–O"}, {"frequency_cm-1": 622, "symmetry": "E2g", "kinetic_energy_and_motion": "O 99%; stretches Ru–O"}, {"frequency_cm-1": 636, "symmetry": "A1g", "kinetic_energy_and_motion": "O 99%; stretches Ru–O"}], "optical_modes_by_where_symmetry_allows_them": {"Raman": "5A1g + 6E1g + 8E2g", "infrared": "6A2u + 8E1u", "neither Raman nor infrared": "A1u + 2A2g + 6B1g + 2B1u + B2g + 6B2u + 7E2u"}}, "structure": {"cell": {"a": 5.744, "c": 14.124}, "sites": [["Ba", "2b", 0, 0, 0.25], ["Ba", "4f", "1/3", "2/3", 0.0906], ["Ru", "2a", 0, 0, 0], ["Ru", "4f", "1/3", "2/3", 0.6564], ["O", "6h", 0.5148, 0.0296, 0.25], ["O", "12k", 0.1645, 0.329, 0.5801]], "relaxed_in": "r²SCAN", "starting_structure": "a measured one from the Crystallography Open Database"}, "ground_state": {"method": "r²SCAN", "program": "dft", "energy_above_hull_meV_per_atom": 0, "magnetic_order": "ferromagnetic"}, "notes_on_the_results": {"notes": ["In r²SCAN the crystal has no gap, so any laser would be in resonance.", "A separate calculation of its harmonic spectrum, by frozen waves, found no imaginary mode at its own wavevectors.", "The remaining notes are on the crystal's structure and ground state.", "The Ru ions lie on a symmetry axis and, by a rough count from the net moment, may have their d level partly filled, and no run started from a Jahn–Teller distortion that alternates from ion to ion. So r²SCAN could have missed a gap that needs such a distortion, or an order of the orbitals or charges.", "The ground state leaves out spin–orbit coupling, which is strong on Ru, and can change or remove the moments, and with them the order and any gap."]}, "run_times": {"this_property": ["r²SCAN finite-difference Γ-point phonons with their ground state (30 atoms, 324 k-points, spin-polarised): 69 min on 16 vCPUs (AMD EPYC)."]}}